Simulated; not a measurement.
{"formula": "Na2CeVCl8", "space_group": "P2/m", "property": "a calculation that gave no result", "of": {"calculation": "an absorption spectrum", "settings": {"gap": "HSE06", "wavelength": 589, "thickness": 500}}, "method": {"name": "an absorption spectrum, for the crystal as relaxed in r²SCAN+U+rVV10 (U = 1 eV on V)", "program": "dft"}, "notes": ["The remaining notes are on the crystal's structure and ground state.", "r²SCAN leaves the 4f electron of trivalent Ce at the Fermi level, which can make an insulator a metal. A partly filled 4f shell has several states in r²SCAN, and a calculation can end in one that is up to 0.1 eV per atom above the lowest.", "Beside the open 4f shell of trivalent Ce, Eu or Yb, the gap in r²SCAN+U+rVV10 usually opens at the 4f levels, and was 4 to 8 times too narrow in our tests on five oxides.", "r²SCAN+U+rVV10 can choose the wrong magnetic order, or give one to a crystal that really has none."], "structure": {"cell": {"a": 6.07, "b": 7.944, "c": 6.339, "beta": 91.77}, "sites": [["Na", "2i", 0, 0.2658, 0], ["Ce", "1g", 0.5, 0, 0.5], ["V", "1h", 0.5, 0.5, 0.5], ["Cl", "2m", 0.2368, 0, 0.1534], ["Cl", "2n", 0.2729, 0.5, 0.1932], ["Cl", "4o", 0.2716, 0.279, 0.6492]], "relaxed_in": "r²SCAN+U+rVV10 (U = 1 eV on V)", "starting_structure": "a calculated one from the Alexandria database"}, "ground_state": {"method": "r²SCAN+U+rVV10", "program": "dft", "energy_above_hull_meV_per_atom": 61, "magnetic_order": "antiferromagnetic"}, "notes_on_the_results": {"notes": ["The electrons settled in another state when the spectrum was calculated."]}, "run_times": {"this_calculation": ["HSE06 single point with band energies (24 atoms, 18 k-points, bands at 6 k-points, spin-polarised): 12 min on 32 vCPUs (Intel Xeon).", "r²SCAN+U+rVV10 single point with independent-particle optics, with its SCF unconverged (24 atoms, 144 k-points, 145 empty bands, spin-polarised): 12 min on 16 vCPUs (Intel Xeon).", "r²SCAN+U+rVV10 single point with independent-particle optics (24 atoms, 144 k-points, 145 empty bands, k·p interpolation between the k-points, spin-polarised): 50 min on 32 vCPUs (Intel Xeon).", "Together these used 36 vCPU-hours."]}}